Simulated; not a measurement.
{"formula": "As3Se2", "space_group": "R-3m", "property": "Bader charges", "method": {"name": "r²SCAN+rVV10, with Bader's analysis of the density", "program": "our DFT code", "known_error": "In our tests on over 100 crystals, our DFT code's and VASP's mean charges of an element differed by 0.01 e in the median, and by about 0.3 e at most, in perchlorates, where our DFT code's match a calculation with all the electrons."}, "notes": ["Sites are numbered by element in the order of the structure's list, and are given only where an element's atoms differ by 0.05 e or more.", "A Bader charge is not an oxidation state: in a salt it's usually smaller, and in an alloy it also counts how the atoms share the space.", "Our own script averages the atoms' charges, and gives any maximum of the density on a bond between two like atoms of a non-metal or metalloid to those atoms.", "Electrons between the atoms, as in an electride, count as an atom's unless the density has a maximum there."], "structure": {"cell": {"a": 3.667, "c": 28.909}, "sites": [["As", "3a", 0, 0, 0], ["As", "6c", 0, 0, 0.1896], ["Se", "6c", 0, 0, 0.3881]], "relaxed_in": "r²SCAN+rVV10", "starting_structure": "a calculated one from the Alexandria database"}, "values": {"mean_charges_e": {"As": 0.26, "Se": -0.39}, "charges_of_unlike_sites_e": {"As1": 0.63, "As2": 0.08}, "mean_basin_volumes_Å3": {"As": 20.4, "Se": 25.6}}, "ground_state": {"method": "r²SCAN+rVV10", "program": "our DFT code", "energy_above_hull_meV_per_atom": 70, "magnetic_order": "none"}, "run_times": {"this_property": ["Our DFT code, r²SCAN+rVV10 single point with Bader charges (5 atoms, 784 k-points): 14 s on 4 vCPUs (AMD EPYC)."]}}